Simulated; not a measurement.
{"formula": "Ti4Ge3Si", "space_group": "P2_1/m", "property": "core-level shift in X-ray photoemission", "of": {"line": "Ge 3d", "reference": "germanium, in space group 227"}, "method": {"name": "r²SCAN without spin–orbit coupling, with a core electron lifted to the Fermi level on one atom in a supercell of 64 atoms, and the valence electrons relaxed (ΔSCF). Our own script subtracts the reference crystal's result", "program": "VASP 6.6.1, with our DFT code and pydefect 0.10.1 for a charged supercell's images", "known_error": "In our tests on 43 lines of metals it missed the measured shifts by 0.3 eV on average, and Pd's and Pt's in intermetallics were about 0.6 too high."}, "notes": ["The reference is counted from its valence band's top, so the shift is higher than it would be from its Fermi level, by up to its gap. The reference's hole is corrected for its periodic images, and that is subtracted with it.", "The sites of Ge are numbered as the structure lists them, and a value without a site is the mean over its atoms.", "A positive shift is a higher binding energy than the reference's. The initial-state part is from the level's depth in the ground state, and the screening part is positive where the hole is screened less well than in the reference. Satellites, vibrations and surfaces are left out.", "The level's depth is from the crystal's own cell, and the screening part from two runs of the supercell with the same settings, with the hole and without. There the hole's atom is a species of its own, and the others may have softer PAW files.", "The reference was calculated at its measured structure."], "structure": {"cell": {"a": 5.078, "b": 3.701, "c": 13.306, "beta": 90.22}, "sites": [["Ti", "2e", 0.1244, 0.25, 0.3367], ["Ti", "2e", 0.1334, 0.25, 0.8349], ["Ti", "2e", 0.3629, 0.25, 0.5926], ["Ti", "2e", 0.3672, 0.25, 0.0892], ["Ge", "2e", 0.6518, 0.25, 0.7735], ["Ge", "2e", 0.8376, 0.25, 0.5248], ["Ge", "2e", 0.8414, 0.25, 0.0261], ["Si", "2e", 0.6491, 0.25, 0.2731]], "relaxed_in": "r²SCAN", "starting_structure": "an ordered model of a disordered alloy, made by putting other elements into a structure from the Materials Project or the Crystallography Open Database and relaxing it with the learned potential PET-OMat"}, "values": {"binding_energy_from_the_fermi_level_eV": 28.77, "binding_energy_shift_eV": -0.59, "initial_state_part_eV": -0.34, "screening_part_eV": -0.25, "binding_energy_from_the_fermi_level_by_site_eV": {"Ge1": 28.73, "Ge2": 28.79, "Ge3": 28.8}, "binding_energy_shift_by_site_eV": {"Ge1": -0.63, "Ge2": -0.57, "Ge3": -0.56}, "initial_state_part_by_site_eV": {"Ge1": -0.4, "Ge2": -0.32, "Ge3": -0.31}, "screening_part_by_site_eV": {"Ge1": -0.23, "Ge2": -0.25, "Ge3": -0.26}, "counted_from": "the Fermi level", "reference_counted_from": "the valence band's top"}, "ground_state": {"method": "r²SCAN", "program": "our DFT code", "energy_above_hull_meV_per_atom": 32, "magnetic_order": "none"}, "run_times": {"this_property": ["Our DFT code, r²SCAN DFPT permittivity and Born charges with their ground state (2 atoms, 9×9×9 k-mesh, further k-points of its own for the field's response): 6 s on 4 vCPUs (AMD EPYC).", "pydefect, image-charge correction: 3 s on 4 vCPUs (AMD EPYC).", "Its runs, timed or not, include those on its reference."]}}